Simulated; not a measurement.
{"formula": "ScMg2ZrAg2Au2", "space_group": "P-4m2", "property": "electric field gradients and quadrupole couplings", "method": {"name": "r²SCAN", "program": "dft", "known_error": "These runs use's own PAW data, which differ from the ground state's."}, "notes": ["The gradients are for atoms at rest. Vzz is the tensor's principal value of largest size. A coupling is the size of eQVzz/h, for the isotope's tabulated quadrupole moment Q (Stone, IAEA, INDC(NDS)-0833, 2021). A site's number counts its element's sites in the structure's order.", "Spin–orbit coupling is left out, which can move the gradients at and beside Au. In our tests it moved some heavy elements' by next to nothing, and Bi's in Bi₂Se₃ by over half."], "caution": "Some of these results are doubtful; see the notes after them.", "structure": {"cell": {"a": 4.734, "c": 6.663}, "sites": [["Sc", "1a", 0, 0, 0], ["Mg", "1b", 0.5, 0.5, 0], ["Mg", "1d", 0, 0, 0.5], ["Zr", "1c", 0.5, 0.5, 0.5], ["Ag", "2g", 0, 0.5, 0.2483], ["Au", "2g", 0, 0.5, 0.745]], "relaxed_in": "r²SCAN", "starting_structure": "a calculated one from the Open Quantum Materials Database"}, "values": {"sites": {"Sc": {"Vzz_1e21_V_per_m2": 0.19, "asymmetry": 0.0, "isotope": "45Sc", "quadrupole_coupling_size_MHz": 1.01, "highest_NQR_line_MHz": 0.217}, "Mg1": {"Vzz_1e21_V_per_m2": -0.58, "asymmetry": 0.0, "isotope": "25Mg", "quadrupole_coupling_size_MHz": 2.77, "highest_NQR_line_MHz": 0.832}, "Mg2": {"Vzz_1e21_V_per_m2": 0.53, "asymmetry": 0.0, "isotope": "25Mg", "quadrupole_coupling_size_MHz": 2.56, "highest_NQR_line_MHz": 0.767}, "Zr": {"Vzz_1e21_V_per_m2": -0.86, "asymmetry": 0.0, "isotope": "91Zr", "quadrupole_coupling_size_MHz": 3.66, "highest_NQR_line_MHz": 1.1}, "Ag": {"Vzz_1e21_V_per_m2": -1.66, "asymmetry": 0.7}, "Au": {"Vzz_1e21_V_per_m2": -2.57, "asymmetry": 0.48, "Vzz_axis": "at right angles to c", "isotope": "197Au", "quadrupole_coupling_size_MHz": 34.0, "highest_NQR_line_MHz": 17.7}}}, "ground_state": {"method": "r²SCAN", "program": "dft", "energy_above_hull_meV_per_atom": 3, "magnetic_order": "none"}, "notes_on_the_results": {"notes": ["At Au, a coarser mesh of k-points changes the gradient by 8%.", "By Löwdin's projections in the DFT code, Au's d orbitals hold 9.65 electrons, and dxy + dx²−y² − (dxz + dyz)/2 − dz² is +0.02, with z along the axis of Vzz. These counts move charge from anions to cations, so they compare only between sites with like neighbours, and to about 0.03 electron. A positive imbalance makes Vzz more positive, but uneven p orbitals, which aren't counted, often outweigh it.", "The gradient at Au is less sure than the known error says. Those of linear gold(I) were 11 to 38% too small, and those of square-planar gold(III) up to 1.9 mm/s off, most of all where the measured one is near zero.", "At Sc, Mg1, Mg2, Zr and Ag, a coarser mesh of k-points may change the gradient by up to a quarter, or by 0.04 × 10²¹ V/m² where it is small."]}, "run_times": {"this_property": ["r²SCAN single point with electric field gradients (8 atoms, 2,592 k-points): 88 s on 4 vCPUs (Intel Xeon).", "r²SCAN single point with electric field gradients on a coarser k-mesh as a check (8 atoms, 1,280 k-points): 82 s on 4 vCPUs (Intel Xeon).", "r²SCAN single point (8 atoms, 576 k-points): 35 s on 4 vCPUs (AMD EPYC).", "Together these used 14 vCPU-minutes."]}}